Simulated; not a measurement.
{"material": "amorphous B₅₀Si₅₀ oxynitride with 5% N", "nominal_atomic_percent": {"B": 18.47, "N": 3.15, "O": 59.91, "Si": 18.47}, "how_its_cells_were_made": "The learned potential PET-MAD-S 1.6 cooled 6 melts of about 102 atoms (starting temperature 4200 to 4500 K) at 120 K/ps, with its pressure corrected to DFT's, to 45% of their starting temperature, and then to 300 K in a few ps. VASP, in r²SCAN+rVV10 without spin, then relaxed each glass's atoms and volume at 0 K. Springs kept the hot anions from pairing. So fast a quench leaves more disorder than a real glass has, and the composition may really crystallise or unmix.", "caution": "Some of these results are doubtful; see the notes after them.", "cell": "Number 1 of 6. One cell's values scatter about the glass's.", "atoms_in_the_cell": {"B": 19, "N": 3, "O": 62, "Si": 19}, "structure": {"method": "A learned potential's quench, last relaxed in r²SCAN+rVV10 by our DFT code.", "cubic_cell_side_angstrom": 11.237, "positions_angstrom": {"B": [[7.31, 0.01, 7.08], [9.7, 0.88, 9.08], [1.68, 2.9, 4.1], [5.39, 7.41, 10.44], [6.57, 8.67, 3.83], [0.52, 9.74, 3.41], [5.08, 2.61, 9.89], [2.71, 5.74, 7.75], [0.76, 5.32, 3.53], [9.15, 8.01, 8.42], [8.05, 4.61, 2.9], [5.99, 8.16, 1.52], [8.95, 3.01, 4.42], [3.93, 9.16, 0.04], [8.4, 1.89, 2.3], [1.58, 7.61, 4.3], [5.88, 1.6, 2.1], [2.66, 0.08, 10.86], [0.49, 7.76, 8.51]], "N": [[1.85, 1.8, 3.13], [6.01, 7.15, 0.51], [3.47, 6.88, 7.46]], "O": [[0.93, 7.82, 7.22], [7.07, 5.49, 2.56], [3.31, 10.63, 2.75], [9.71, 5.8, 0.25], [2.45, 8.17, 5.2], [5.51, 6.53, 9.38], [5.85, 0.25, 2.33], [6.84, 0.72, 8.16], [2.12, 4.72, 8.04], [0.96, 3.99, 3.69], [5.2, 2.91, 8.6], [7.37, 8.32, 4.87], [8.3, 8.47, 9.41], [8.28, 4.19, 4.17], [0.14, 2.55, 1.02], [2.86, 8.35, 0.46], [9.04, 2.0, 3.5], [10.47, 1.11, 10.19], [6.89, 10.45, 10.31], [4.77, 2.71, 6.11], [10.41, 7.69, 8.83], [2.21, 2.83, 5.37], [4.83, 4.92, 1.45], [0.77, 8.38, 3.49], [9.16, 10.85, 8.98], [2.97, 1.14, 7.38], [1.19, 10.62, 4.21], [4.67, 10.81, 8.71], [0.4, 9.28, 0.16], [7.29, 3.16, 7.01], [2.81, 9.67, 7.36], [2.21, 11.21, 9.55], [2.14, 1.0, 0.48], [8.06, 0.71, 6.2], [10.86, 10.2, 2.47], [2.54, 3.54, 1.25], [6.03, 7.6, 6.99], [5.49, 9.52, 3.97], [8.7, 7.9, 7.13], [9.33, 3.32, 10.71], [9.48, 2.82, 5.67], [9.04, 1.37, 1.2], [6.84, 8.15, 2.58], [1.44, 7.81, 9.49], [0.88, 6.73, 0.62], [8.85, 4.08, 1.91], [5.6, 1.44, 10.39], [4.72, 2.28, 1.85], [4.38, 3.44, 10.68], [5.47, 5.07, 7.18], [9.47, 1.85, 8.14], [9.94, 7.89, 1.66], [4.72, 8.57, 10.27], [3.51, 0.66, 4.93], [7.06, 2.24, 2.19], [9.12, 9.96, 0.32], [10.96, 5.68, 2.7], [7.0, 9.95, 6.94], [3.7, 10.55, 0.03], [7.18, 4.77, 0.02], [1.54, 6.24, 4.19], [5.02, 9.15, 1.44]], "Si": [[1.42, 8.04, 11.1], [4.87, 10.28, 2.66], [5.72, 3.47, 7.2], [10.69, 6.5, 1.34], [5.96, 0.19, 9.42], [4.13, 3.54, 1.03], [7.29, 8.44, 6.48], [6.28, 5.57, 1.13], [2.48, 8.19, 6.82], [1.64, 2.19, 1.46], [3.37, 1.88, 6.0], [3.15, 11.0, 8.23], [2.44, 0.32, 3.76], [10.36, 9.36, 1.16], [5.15, 6.53, 7.79], [8.56, 2.16, 6.82], [8.75, 4.52, 0.34], [10.09, 2.07, 0.19], [8.4, 9.93, 10.11]]}}, "density": {"method": "The volume that VASP's r²SCAN+rVV10 gave after the learned potential's quench.", "known_error": "It was 4% from the measured density (root mean square) in 45 oxide glasses and dense films.", "g_per_cm3": 2.07}, "thermal_conductivity": {"method": "Calculated by the harmonic theory of Allen and Feldman, in r²SCAN+rVV10 without spin, by our plane-wave PAW DFT code. That relaxed the cell's atoms again at its volume, to 0.003 eV/Å, and found its force constants by perturbation theory, at 500 eV and Γ. They were interpolated to 4×4×4 wavevectors, with the long-ranged forces of the Born charges. A mode's diffusivity sums its couplings to the others by the heat flux, and we gave that sum's delta function a Gaussian's standard deviation of 1.8 meV, which is four spacings of the lower half of the modes. The modes have Bose–Einstein statistics, and the structure is frozen at every temperature. Anharmonicity, the long free paths of sound waves, any electrons' heat and a film's interfaces are left out.", "known_error": "It usually reads low, and it failed its check on films. For about 55 bulk oxide glasses at room temperature, it gave a median 0.8 of the measured value, and 0.65 to 1.1 for eight in ten. About a quarter of those were measured as diffusivities, which we multiplied by our own heat capacities. For 19 oxide and nitride films the median was 0.8 too, but that range was 0.5 to 1.6, and it predicted the changes between one laboratory's films no better than assuming none. In–Zn and In–Ga–Zn oxides read 0.45 to 0.75, and no oxide of Hf or Zr could be checked. Other temperatures are nearly unchecked, and the cold values can be much lower still, as Si₃N₄'s was at 100 K.", "at_300_k_w_per_m_k": 0.755, "along_x_y_and_z_at_300_k_w_per_m_k": [0.671, 0.823, 0.77], "by_temperature_w_per_m_k": {"100 K": 0.362, "150 K": 0.506, "200 K": 0.612, "250 K": 0.692, "300 K": 0.755, "400 K": 0.846, "500 K": 0.908, "600 K": 0.952}}, "dielectric_response": {"method": "Perturbation theory in r²SCAN+rVV10 by our DFT code, on a shifted 2×2×2 mesh, with the ions' part from the harmonic modes at Γ. One soft mode can dominate that part in a cell.", "known_error": "These weren't themselves checked against measurements. In 356 oxide cells both constants were a median 2% above those of a method in VASP, whose static constant erred by about 25% against measured oxides. That one was 1.6 to 1.8 times too high for five of nine films with much La or Zr, and only 0.4 to 0.6 of the four highest measured constants, those of Nb₂O₅, SrTa₂O₆, LaLuO₃ and a bismuth borate.", "electronic_dielectric_constant": 2.19, "static_dielectric_constant": 3.81, "mean_born_charges_e": {"B": 2.18, "N": -1.83, "O": -1.57, "Si": 3.23}}, "notes_on_the_results": {"caution": ["In this cell, as last relaxed in r²SCAN+rVV10 by our DFT code, boron has only two neighbours within 2 Å at 1 of 19 sites. The learned potential's fast quench often leaves such atoms, which a real glass needn't have. In r²SCAN+rVV10, cells with them typically have a harmonic mode at 1,800 to 2,100 cm⁻¹, which cells without them lack."]}, "run_times": ["r²SCAN+rVV10 relaxation, perturbation theory with a field and Allen–Feldman sums in our DFT code (103 atoms): 454 s on 16 vCPUs (AMD EPYC)."]}